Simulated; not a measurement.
{"formula": "Ba2UAs3", "space_group": "C2/m", "property": "effective masses", "method": {"name": "r²SCAN+rVV10 without spin–orbit coupling or phonons, as the bare bands' conductivity masses, averaged over each edge's carriers at 300 K", "program": "The DFT code and BoltzTraP2 26.3.1"}, "notes": ["A carrier's mass is the harmonic mean over directions.", "The distance to the next band is the least at one k-point, among the states within 0.1 eV of the edge.", "The moments are held in their order, which a real crystal may have lost at 300 K. Another order, even of nearly the same energy, can halve or double a heavy mass.", "In reality an actinide's 5f bands are much changed by spin–orbit coupling and by correlation, which are left out, so the figures for any edge that is made of them are only a rough guide.", "The remaining notes are on the crystal's structure and ground state.", "A partly filled 5f shell has several states in r²SCAN, and a calculation can end in one that is up to 0.1 eV per atom above the lowest, with another gap and another ranking of the magnetic orders.", "The ground state's moments on uranium are the spins alone, without the orbital moments that spin–orbit coupling brings. The real moments on uranium, and their order, may be quite different, or they may vanish.", "r²SCAN+rVV10 can choose the wrong magnetic order, or give one to a crystal that really has none."], "caution": "Some of these results are doubtful; see the notes after them.", "structure": {"cell": {"a": 7.684, "b": 13.292, "c": 7.867, "beta": 109.12}, "sites": [["Ba", "2a", 0, 0, 0], ["Ba", "2d", 0, 0.5, 0.5], ["Ba", "4g", 0, 0.3409, 0], ["U", "4h", 0, 0.1677, 0.5], ["As", "4i", 0.1991, 0, 0.7055], ["As", "8j", 0.2441, 0.185, 0.2905]], "relaxed_in": "r²SCAN+rVV10", "starting_structure": "a calculated one from the Alexandria database"}, "values": {"electron_mass_mₑ": 3.8, "electron_masses_by_direction_mₑ": {"at 8° from the normal to the ab plane": 3.0, "along b": 4.1, "at 8° from a": 4.7}, "electron_density_of_states_mass_mₑ": 5.7, "effective_density_of_conduction_states_at_300_K_per_cm3": 3.4e+20, "distance_to_the_next_conduction_band_of_its_spin_eV": 0.0, "hole_mass_mₑ": 2.2, "hole_masses_by_direction_mₑ": {"at 4° from [10−1]": 1.5, "at 3° from [101]": 2.3, "along b": 3.5}, "hole_density_of_states_mass_mₑ": 5.5, "effective_density_of_valence_states_at_300_K_per_cm3": 3.2e+20, "distance_to_the_next_valence_band_of_its_spin_eV": 0.0}, "ground_state": {"method": "r²SCAN+rVV10", "program": "dft", "energy_above_hull_meV_per_atom": 11, "magnetic_order": "antiferromagnetic"}, "notes_on_the_results": {"notes": ["The magnetic cell is twice as large as the crystal's primitive cell. That folds the bands, so the next band can be the same one, brought from another wavevector.", "The remaining notes are on the crystal's structure and ground state.", "At its size, the gap in r²SCAN+rVV10 is typically 20 to 40% too narrow, by our tests, and can be under half the real one."], "on_the_method": {"known_error": "We have no test on magnets or on bands as narrow as its electrons', whose masses depend strongly on the functional, and whose real carriers often hop as small polarons."}}, "run_times": {"this_property": ["r²SCAN+rVV10 single point with band energies, 7 runs (24 atoms, 54 k-points, spin-polarised): from 29 s (bands at 1 k-point) to 8.6 min (bands at 320 k-points) on 16 vCPUs, summing to 23 min.", "BoltzTraP2, band interpolation and Boltzmann transport (24 atoms, 36 bands, 459 irreducible k-points): 32 s on 4 vCPUs (AMD EPYC).", "Together these used 6.2 vCPU-hours."]}}